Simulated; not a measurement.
{"step": "Al(CH3)Cl2* → Al(CH3)Cl* + Cl*", "face": "Rh(111)", "about": "Part of a network of reactions for the thermal atomic layer deposition of Rh on itself. The slab was cut from the crystal at rev-vdW-DF2's lattice (a = 3.811 Å), and is 6.6 Å thick, with its lowest 50% of atoms held. In rev-vdW-DF2's tests of this slab with Cl, CO and an adatom, a finer k-mesh than the energies' moved an energy of adsorption by up to 0.01 eV (0.6%), a wider cell (where the site was the same) by 0.04 eV (2.1%), and more held layers by 0.06 eV (3.0%), where the percentages are of those energies' mean size. The clean slab has no moment in rev-vdW-DF2, but r²SCAN+rVV10 has a magnetic state that is 3 meV an atom lower, which isn't used.", "method": "Plane-wave PAW DFT in our DFT code. rev-vdW-DF2 made the structures and vibrations, from starts that learned potentials proposed, and r²SCAN+rVV10, optB88-vdW and RPBE are single points on those structures. optB88-vdW is close kin to rev-vdW-DF2, so their agreement shows little, and RPBE has no dispersion, so it binds large fragments too weakly. A star marks what is adsorbed. Each fragment is alone in its cell on a clean face, where a film that grows is crowded and rough. Energies are electronic, with no zero-point energy unless they say so. The slab is Rh64, with its lowest 32 atoms held, in a cell of 1.01 nm² by 25 Å, with a dipole correction. Its k-mesh is 2×2 shifted for structures and 3×3 shifted for energies, which are extrapolated from a Gaussian smearing of 0.2 eV. Each energy had a search for lower electronic states. rev-vdW-DF2's also tested for a magnet, and the other methods have spin only where it found one. Wavenumbers are with the slab held still, so by the reduced mass the stretch of a bond to one of its atoms is too low, by up to about half where that atom is much the lighter. Reactants and products are each at their lowest found, and apart, from runs that aren't among those timed here. Free molecules and solids were relaxed in rev-vdW-DF2 too, in cells and meshes of their own, and each method has one cutoff for them and the slab. Atoms count as bonded within 1.22 times the sum of their covalent radii plus 0.1 Å, and hollows of different stacking aren't told apart.", "search": "The learned potential PET-MAD began 18 scans and 40 guesses with the bonds half made, and refined the lowest, which it also tried at 24 other places. Another learned potential climbed from 32 copies of the lowest tops. DFT tried 2 of the lowest paths, and a lower one may exist. Moves between sites and conformers are taken to be faster than the step. One calculator jumped between all these structures, which is the likely cause of any warning on its trajectory's energy.", "known_errors": ["Against 15 barriers of small molecules on Ru, Rh, Ir and NiAl, derived from measurements (three are those of functionals that match molecular beams, one of them RPBE), the mean absolute error was 0.41 eV (46% of the mean size) in rev-vdW-DF2, 0.50 (55%) in r²SCAN+rVV10, 0.35 (39%) in optB88-vdW and 0.16 (18%) in RPBE. On average rev-vdW-DF2 put the 7 from the gas 0.56 eV (77%) too low, the 5 splittings on the surface 0.29 eV (31%) too low and the 3 recombinations 0.28 eV (22%) too high. In rev-vdW-DF2, 29 differences between them of over 0.2 eV (0.87 on average) were 58% off, and 86% had the right sign. So rev-vdW-DF2 missed our pass mark (0.2 eV and 25%, with differences under 50% off and 85% right in sign). RPBE met it. Trends between faces are barely tested. No measured case had a halogen, a precursor or a large ligand, or was on Mo or a silicide.", "In all 26 whole reactions that were checked against tabulated enthalpies (of metal halides, carbonyls and RuO₄), all four methods put the way from the gaseous precursor to the film too far uphill, by a mean 1.6 to 1.9 eV a molecule (47% to 57% of the mean size). Their spread doesn't show this error, and how it's shared among the steps is unknown.", "A random 162 steps were searched again on PET-MAD alone, about three times as hard and from another seed. In rev-vdW-DF2 its top was over 0.1 eV lower (about 14% of a typical barrier) in 24, and that much higher in 11. Only 10 of the lower ones were converged saddles that lead to the products, and those were at most 0.5 eV lower.", "As a test of the program alone, VASP made r²SCAN+rVV10 single points on the same structures for 1099 steps of smaller fragments without spin. Its barriers differed from our DFT code's by a mean 0.004 eV (0.6% of their mean size), and by at most 0.03."], "outcome": "The top is a saddle that was converged on DFT's forces, with a negative curvature along its mode. DFT relaxations from its two sides gave the structures before and after it. Those could stop at 0.05 eV/Å, so either may be a shelf and no true minimum.", "top_above_the_reactants_eV": {"rev-vdW-DF2": 0.07, "r²SCAN+rVV10": 0.06, "optB88-vdW": 0.1, "RPBE": 0.13, "range": "0.07 eV, of values near zero (0.04 eV without RPBE)"}, "top_above_the_free_molecule_eV": {"rev-vdW-DF2": -1.99, "r²SCAN+rVV10": -2.38, "optB88-vdW": -1.97, "RPBE": -0.71, "range": "1.67 eV, 95% of their mean size (0.41 eV without RPBE)", "signs": "agree"}, "reaction_energy_eV": {"rev-vdW-DF2": -0.21, "r²SCAN+rVV10": -0.23, "optB88-vdW": -0.13, "RPBE": -0.1, "range": "0.13 eV, 78% of their mean size (0.10 eV without RPBE)", "signs": "agree"}, "rates": {"about": "By transition-state theory, at kT/h over the highest in free energy of the top and the two sides, with no tunnelling, diffusion or count of equivalent paths. Where two fragments meet, a constant is per site, and is to be multiplied by both coverages. The adsorbate's atoms vibrate harmonically on a rigid slab, with imaginary modes and those under 50 cm⁻¹ raised to that, which understates the entropy of what is loosely bound.", "°C": [200, 300, 400], "forward": {"rev-vdW-DF2_zero_point_change_to_the_top_eV": -0.01, "rev-vdW-DF2_prefactor_over_the_top_at_300_°C_per_s": "2.8e+12", "log10_rate_constant_per_s": {"rev-vdW-DF2": [11.8, 12.0, 12.1], "r²SCAN+rVV10": [11.9, 12.0, 12.1], "optB88-vdW": [11.5, 11.7, 11.8], "RPBE": [11.2, 11.4, 11.6], "range": [0.7, 0.6, 0.5], "range_without_RPBE": [0.4, 0.3, 0.3]}}, "backward": {"rev-vdW-DF2_zero_point_change_to_the_top_eV": 0.0, "rev-vdW-DF2_prefactor_over_the_top_at_300_°C_per_s": "2.4e+12", "log10_rate_constant_per_s": {"rev-vdW-DF2": [9.5, 10.0, 10.4], "r²SCAN+rVV10": [9.4, 9.9, 10.3], "optB88-vdW": [10.0, 10.4, 10.7], "RPBE": [10.0, 10.4, 10.7], "range": [0.6, 0.5, 0.4], "range_without_RPBE": [0.6, 0.5, 0.4]}}, "from_the_gas": {"about": "Of an ideal gas that is trapped at every collision, and then either leaves or takes this step, on 15 sites a nm².", "collisions_per_site_and_s_at_10_Pa": [7600.0, 6900.0, 6400.0], "log10_chance_per_collision": {"rev-vdW-DF2": [0.0, 0.0, 0.0], "r²SCAN+rVV10": [0.0, 0.0, 0.0], "optB88-vdW": [0.0, 0.0, 0.0], "RPBE": [0.0, 0.0, -0.1], "range": [0.0, 0.0, 0.1], "range_without_RPBE": [0.0, 0.0, 0.0]}}}, "in_rev-vdW-DF2": {"apart": {"Al(CH3)Cl2*": "Al to 3 Rh; Cl to 1 Rh (×2)", "Al(CH3)Cl*": "Al to 3 Rh; Cl to 1 Rh", "Cl*": "Cl to 3 Rh"}, "along_the_path": {"before": {"eV_against_the_top_on_the_structures_mesh": -0.05, "parting_Al1–Cl6_Å": 2.29, "bonded": "Al to 3 Rh; Cl to 1 Rh (×2)"}, "top": {"eV_against_the_top_on_the_structures_mesh": 0.0, "parting_Al1–Cl6_Å": 2.49, "bonded": "Al to 3 Rh; Cl to 1 Rh (×2)"}, "after": {"eV_against_the_top_on_the_structures_mesh": -0.2, "parting_Al1–Cl6_Å": 3.27, "bonded": "Al to 3 Rh; Cl to 3 Rh; Cl to 1 Rh"}}, "at_the_top": {"bonds_to_the_slab_Å": {"Al1–Rh(s)": [2.5, 2.58, 3.01], "Cl6–Rh(s)": [2.41], "Cl7–Rh(s)": [2.44]}, "own_bonds_Å": {"Al1–C2": 1.96, "C2–H3": 1.1, "C2–H4": 1.1, "C2–H5": 1.1, "Al1–Cl6": 2.49, "Al1–Cl7": 2.27}, "bader_charge_e": 0.27, "bader_charges_e": {"Al1": 2.15, "C2": -0.7, "H3": 0.01, "H4": 0.01, "H5": 0.01, "Cl6": -0.56, "Cl7": -0.65}, "work_function_eV": {"clean": 5.43, "with_it": 5.29}, "d_band_centre_of_the_bonded_atoms_when_clean_eV": -1.77, "largest_move_of_a_slab_atom_Å": 0.1, "wavenumbers_cm-1": "64i 27 39 86 103 109 122 145 184 232 246 330 625 654 661 1159 1388 1397 2933 3020 3023", "structure_Å": "Al1 0.00 0.00 2.16; C2 -1.16 -0.11 3.73; H3 -0.63 0.23 4.63; H4 -1.49 -1.15 3.89; H5 -2.06 0.51 3.58; Cl6 0.72 2.38 2.24; Cl7 2.03 -0.95 2.54; Rh(s) -0.82 -1.01 0.02; Rh(s) 1.94 -1.01 0.10; Rh(s) 0.56 1.37 0.05"}}, "notes": ["No barrier was sought between the gas and its adsorbed state."], "run_times": ["a search for a fragment's poses with the learned potential PET-MAD (71 atoms): 505 s on 16 vCPUs (AMD EPYC).", "a search for a step's saddles with the learned potential PET-MAD (71 atoms): 755 s on 16 vCPUs (Intel Xeon).", "rev-vdW-DF2 search for a saddle and its ends in our DFT code, with the learned potential PET-MAD choosing the steps, 2 runs (71 atoms): 441 to 466 s each on 16 vCPUs (AMD EPYC, Intel Xeon).", "rev-vdW-DF2 relaxation of a slab in our DFT code (64 atoms): 27 s on 16 vCPUs (AMD EPYC).", "rev-vdW-DF2 single point on a slab in our DFT code, with a search for lower electronic states, 3 runs (64 to 71 atoms): 18 to 396 s each on 16 vCPUs (AMD EPYC, Intel Xeon).", "r²SCAN+rVV10 single point on a slab in our DFT code, with a search for lower electronic states, 2 runs (64 to 71 atoms): 101 to 515 s each on 16 vCPUs (AMD EPYC, Intel Xeon).", "optB88-vdW single point on a slab in our DFT code, with a search for lower electronic states, 2 runs (64 to 71 atoms): 40 to 65 s each on 16 vCPUs (AMD EPYC).", "RPBE single point on a slab in our DFT code, with a search for lower electronic states, 2 runs (64 to 71 atoms): 29 to 57 s each on 16 vCPUs (AMD EPYC).", "searches for saddles and their ends with a learned potential, and not DFT (71 atoms): 15 s on one shared H100.", "rev-vdW-DF2 force constants of an adsorbate by finite differences in our DFT code, 2 runs (71 atoms): 269 to 683 s each on 16 vCPUs (AMD EPYC, Intel Xeon)."]}